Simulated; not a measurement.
{"material": "amorphous SiO₂/largely crystalline HfO₂ with an oxide layer of 50% Ta and 50% W, at 3.6×10¹⁴ cations/cm²", "family": "thinner and thicker dipole layers between amorphous silica and largely crystalline hafnia", "design": {"dopant": "W", "codopant": "Ta", "share": 50, "cations": 4}, "added_cations_1e14_per_cm2": {"Ta": 1.81, "W": 1.81}, "method": "Learned potentials made this structure. NEP89 quenched the two films, and PET-MAD relaxed them, and then, with every mass set to 25 u, melted the middle of the stack at 5000 K, held it at 3200 K for 4.5 ps, cooled it to 1400 K in 9 ps and then to 100 K, and relaxed it. r²SCAN at 500 eV (PAW, Γ point, dipole correction) then relaxed it for up to 12 steps, towards 0.12 eV/Å. Atoms tagged 0 stayed where the potentials put them, and those tagged 2 moved as one body. The undoped stacks' and crystalline oxides' values were calculated beforehand in the DFT code, with the same PAW files. A threshold shift is the vacuum step of a blank, which is the same stack with a layer of HfO₂, less this stack's. The blank's layer has as many cations as this one. What HSE06 adds to the blank is taken from a blank with eight. No cell was tested for whether bonds still join the silica to the hafnia.", "check_against_measurements": "At this dose the method failed its check. With La, Al and Y, mean shifts from the blank were 0.165 V off, where predicting no shift gives 0.166, though the three came out in the measured order. From the stack with no layer, which wasn't the check's zero, they were 0.05 V off. The measured values were interpolated or scaled from other doses, and the other elements and quantities are unchecked at this one. Measured with Ta alone, in other stacks: about +0.1 V from a cap of unknown dose (Sato et al., VLSI Symposium 2008). No measured shift was compared for W.", "limits": "There is no silicon channel, gate metal or fixed charge, and the layer was put at the interface by hand. The potentials have no explicit long-range electrostatics. PET-MAD's energies favour large dipoles more than r²SCAN's do, so it probably exaggerates differences between layers. The slab's free faces can set its gap. The melt's height is fixed by an assumed volume for each oxide, which the added thickness mostly repeats.", "note": "This is one small glass. Its step scatters from glass to glass by 0.6 to 1.2 V, depending on the layer, so only the mean of many is a prediction. A state's shares are as the DFT code divides it among the atoms, and another division would give other shares.", "zero_of_the_shifts": "The blank only adds HfO₂ to HfO₂, which should shift nothing, yet its vacuum step lies 0.21 ± 0.05 V from that of the stack with no layer, for an unknown cause. So the zero of these shifts is unsure by about that much, and those from the blank were mostly more negative than the measured ones. This layer's mean shift is negative from the blank and positive from the stack with no layer, so the calculation doesn't show which way it moves a threshold.", "threshold_shift_of_all_cells_V": {"mean": -0.165, "standard_error": 0.078, "cells": 126, "mean_from_the_stack_with_no_layer": 0.047}, "r2SCAN": {"vacuum_step_hafnia_less_silica_eV": -0.328, "slab_gap_eV": 3.047, "highest_filled_state_shares": {"O": 0.96, "Si": 0.0, "Hf": 0.02, "W": 0.01, "Ta": 0.0}, "lowest_empty_state_shares": {"O": 0.39, "Si": 0.0, "Hf": 0.06, "W": 0.46, "Ta": 0.08}, "threshold_shift_V": -1.664, "largest_force_left_eV_per_angstrom": 0.057, "dopants": {"Ta": {"effective_coordination_number": 4.87, "oxygen_bond_angstrom": 1.932, "share_of_its_oxygens_on_Si": 0.2, "share_of_its_oxygens_on_Hf": 0.5}, "W": {"effective_coordination_number": 4.48, "oxygen_bond_angstrom": 1.829, "share_of_its_oxygens_on_Si": 0.1, "share_of_its_oxygens_on_Hf": 0.6}}, "Si_O_Si_bridges": 46, "oxygens_on_one_Si": 3, "O_O_bonds": 0}, "structure_from_the_learned_potentials": {"cell_angstrom": [10.5, 10.5, 28.0], "elements": "O O O Si O Si O Si O O O Si Si O Si O Si O O Si O O O Si Si O O O Si Si O Si O Si O Si O Si O Si O O Si O Si O O O O Si O O O O O O O O O O Si O Si O Si O O O O O Si O Hf Hf O Hf O O O O O O Hf O Hf Hf O Hf O Hf O O O O O Hf Hf Hf O O Hf O Hf O O O O Hf Hf O O O Hf O O O Hf O O Hf O O O Hf O O O O O O Hf O Hf O O O Hf O O Hf O O Hf O W Ta O W O O O O O O Ta O O O O", "tags": "111010011010001111101001000000111001010101100100101101010011110010001110222112122122121111221112111212121121212122121122212221212111212212121221111111111111111", "positions_angstrom": [[2.536, 5.765, 9.714], [0.514, 1.608, 13.296], [4.74, 0.187, 9.658], [3.048, 6.274, 8.286], [5.642, 5.677, 9.521], [3.704, 4.766, 5.821], [3.866, 1.414, 7.332], [5.213, 9.535, 10.686], [0.988, 9.786, 11.977], [5.513, 8.206, 5.206], [6.575, 5.218, 11.859], [8.765, 9.824, 6.139], [5.03, 0.634, 8.148], [2.208, 0.648, 5.383], [2.302, 9.112, 11.224], [6.417, 10.042, 11.656], [5.61, 7.147, 8.832], [8.89, 8.579, 11.693], [8.394, 1.477, 9.663], [8.962, 6.721, 6.33], [4.248, 6.448, 11.596], [8.94, 5.704, 7.61], [10.147, 10.12, 5.295], [2.667, 6.198, 11.269], [7.987, 1.631, 8.126], [7.657, 6.452, 5.36], [0.04, 3.918, 8.767], [5.44, 9.821, 7.257], [5.764, 9.775, 5.65], [8.961, 4.293, 8.407], [3.875, 9.275, 11.598], [7.772, 9.59, 12.37], [0.9, 1.438, 8.835], [3.611, 1.467, 5.731], [2.461, 5.691, 5.218], [5.215, 5.261, 11.041], [8.666, 0.412, 7.329], [8.831, 1.89, 11.139], [1.766, 6.825, 7.465], [0.974, 10.338, 8.889], [6.324, 6.992, 7.404], [8.354, 4.546, 9.96], [2.907, 3.519, 11.76], [6.371, 1.542, 8.198], [6.106, 6.777, 5.798], [8.934, 0.394, 11.931], [8.414, 3.063, 7.477], [5.112, 5.533, 5.395], [2.2, 9.673, 9.71], [1.471, 6.856, 5.856], [5.982, 8.313, 9.906], [10.152, 9.802, 9.709], [4.819, 0.511, 5.055], [2.164, 4.951, 12.139], [8.879, 8.308, 6.735], [4.421, 3.867, 11.2], [3.632, 4.993, 7.442], [3.628, 3.132, 5.409], [1.878, 7.572, 11.473], [10.277, 2.535, 10.996], [10.03, 9.674, 11.303], [7.591, 9.266, 13.877], [1.202, 9.896, 5.801], [1.726, 8.403, 5.322], [7.99, 4.49, 11.603], [1.096, 9.805, 7.405], [4.09, 7.516, 8.485], [7.354, 10.024, 5.322], [7.806, 2.866, 11.856], [2.186, 3.009, 10.386], [0.751, 2.793, 9.717], [10.402, 6.494, 5.588], [4.124, 9.428, 22.511], [9.381, 9.423, 22.524], [5.27, 0.675, 22.945], [3.185, 9.46, 18.801], [1.732, 4.287, 19.216], [0.344, 2.423, 21.127], [9.555, 0.7, 19.142], [5.596, 5.927, 21.126], [5.267, 4.178, 22.941], [4.114, 0.772, 18.485], [4.12, 5.925, 22.511], [8.126, 2.423, 20.941], [4.652, 0.806, 16.413], [1.462, 0.675, 21.409], [9.522, 4.156, 18.697], [0.556, 7.792, 17.425], [0.911, 0.774, 15.681], [8.341, 5.797, 18.896], [0.347, 9.425, 21.128], [8.122, 5.927, 20.94], [1.763, 0.573, 19.334], [1.571, 2.428, 17.597], [4.285, 4.268, 19.025], [1.456, 7.674, 21.405], [3.158, 2.567, 18.806], [8.324, 2.352, 18.858], [6.961, 7.823, 19.326], [2.83, 0.68, 22.884], [0.533, 0.621, 17.663], [0.024, 7.67, 22.939], [3.02, 5.938, 18.781], [5.266, 7.676, 22.942], [4.253, 7.695, 19.126], [7.053, 0.617, 19.209], [8.085, 0.676, 22.902], [5.648, 7.637, 17.68], [4.121, 2.425, 22.513], [1.779, 9.405, 17.358], [2.869, 5.922, 20.922], [6.984, 6.006, 17.506], [1.458, 4.173, 21.406], [2.875, 9.436, 20.924], [2.929, 2.599, 13.044], [5.602, 9.428, 21.132], [0.514, 4.135, 17.204], [4.454, 6.017, 17.2], [2.827, 4.176, 22.88], [9.378, 2.421, 22.523], [0.342, 5.922, 21.123], [9.508, 7.394, 18.636], [8.081, 7.676, 22.897], [6.712, 4.176, 21.423], [0.023, 4.172, 22.941], [4.587, 9.283, 17.066], [2.874, 2.423, 20.923], [8.456, 2.986, 14.517], [2.827, 7.677, 22.874], [4.386, 2.769, 17.003], [8.26, 9.507, 18.846], [6.529, 4.568, 15.405], [9.376, 5.921, 22.522], [6.379, 1.086, 15.401], [8.08, 4.174, 22.897], [8.13, 9.433, 20.941], [5.7, 4.302, 17.441], [0.028, 0.672, 22.944], [1.722, 7.656, 19.243], [6.716, 0.676, 21.426], [9.662, 9.523, 17.297], [5.601, 2.425, 21.133], [6.711, 7.676, 21.424], [9.493, 2.105, 17.027], [8.053, 1.798, 15.712], [8.579, 8.77, 15.542], [8.784, 5.086, 12.89], [1.682, 1.937, 14.504], [10.228, 7.903, 15.526], [7.299, 8.893, 16.985], [8.869, 0.268, 15.229], [3.333, 0.985, 15.044], [9.428, 5.004, 16.135], [6.962, 4.1, 19.281], [8.145, 5.194, 14.795], [1.481, 5.947, 17.239], [1.192, 3.498, 15.299], [7.83, 7.036, 15.004], [7.137, 2.657, 17.213]]}, "structure_after_r2SCAN": {"cell_angstrom": [10.5, 10.5, 28.0], "elements": "O O O Si O Si O Si O O O Si Si O Si O Si O O Si O O O Si Si O O O Si Si O Si O Si O Si O Si O Si O O Si O Si O O O O Si O O O O O O O O O O Si O Si O Si O O O O O Si O Hf Hf O Hf O O O O O O Hf O Hf Hf O Hf O Hf O O O O O Hf Hf Hf O O Hf O Hf O O O O Hf Hf O O O Hf O O O Hf O O Hf O O O Hf O O O O O O Hf O Hf O O O Hf O O Hf O O Hf O W Ta O W O O O O O O Ta O O O O", "tags": "111010011010001111101001000000111001010101100100101101010011110010001110222112122122121111221112111212121121212122121122212221212111212212121221111111111111111", "positions_angstrom": [[2.555, 5.77, 9.716], [0.946, 1.616, 13.164], [4.764, 0.221, 9.675], [3.048, 6.274, 8.286], [5.762, 5.746, 9.513], [3.704, 4.766, 5.821], [3.866, 1.414, 7.332], [5.24, 9.575, 10.715], [0.993, 9.72, 11.969], [5.513, 8.206, 5.206], [6.66, 5.22, 11.87], [8.765, 9.824, 6.139], [5.03, 0.634, 8.148], [2.208, 0.648, 5.383], [2.327, 9.079, 11.229], [6.445, 10.022, 11.721], [5.626, 7.199, 8.831], [8.896, 8.578, 11.647], [8.406, 1.466, 9.659], [8.962, 6.721, 6.33], [4.331, 6.442, 11.57], [8.94, 5.704, 7.61], [10.147, 10.12, 5.295], [2.75, 6.161, 11.279], [7.987, 1.631, 8.126], [7.657, 6.452, 5.36], [0.04, 3.918, 8.767], [5.44, 9.821, 7.257], [5.764, 9.775, 5.65], [8.961, 4.293, 8.407], [3.895, 9.291, 11.604], [7.822, 9.583, 12.404], [0.933, 1.439, 8.803], [3.611, 1.467, 5.731], [2.461, 5.691, 5.218], [5.326, 5.287, 11.005], [8.666, 0.412, 7.329], [8.867, 1.883, 11.126], [1.766, 6.825, 7.465], [1.005, 10.341, 8.89], [6.324, 6.992, 7.404], [8.348, 4.53, 9.925], [3.083, 3.474, 11.634], [6.371, 1.542, 8.198], [6.106, 6.777, 5.798], [8.986, 0.397, 11.931], [8.414, 3.063, 7.477], [5.112, 5.533, 5.395], [2.22, 9.655, 9.712], [1.471, 6.856, 5.856], [5.996, 8.382, 9.879], [10.174, 9.817, 9.692], [4.819, 0.511, 5.055], [2.321, 4.867, 12.12], [8.879, 8.308, 6.735], [4.536, 3.893, 10.987], [3.632, 4.993, 7.442], [3.628, 3.132, 5.409], [1.957, 7.531, 11.502], [10.321, 2.503, 10.972], [10.047, 9.662, 11.278], [7.79, 9.259, 13.917], [1.202, 9.896, 5.801], [1.726, 8.403, 5.322], [8.057, 4.479, 11.563], [1.096, 9.805, 7.405], [4.09, 7.516, 8.485], [7.354, 10.024, 5.322], [7.845, 2.864, 11.841], [2.24, 3.003, 10.316], [0.785, 2.791, 9.694], [10.402, 6.494, 5.588], [4.718, 9.417, 22.356], [9.974, 9.412, 22.368], [5.864, 0.664, 22.79], [3.745, 9.438, 18.638], [2.304, 4.284, 19.054], [0.938, 2.412, 20.971], [10.119, 0.701, 19.001], [6.19, 5.916, 20.971], [5.86, 4.167, 22.785], [4.668, 0.754, 18.312], [4.714, 5.913, 22.355], [8.72, 2.412, 20.785], [5.174, 0.791, 16.236], [2.056, 0.664, 21.253], [10.079, 4.143, 18.51], [1.117, 7.769, 17.225], [1.407, 0.72, 15.523], [8.89, 5.792, 18.738], [0.941, 9.414, 20.973], [8.716, 5.916, 20.784], [2.342, 0.564, 19.176], [2.086, 2.414, 17.453], [4.846, 4.248, 18.88], [2.05, 7.663, 21.249], [3.702, 2.546, 18.641], [8.885, 2.355, 18.696], [7.554, 7.788, 19.168], [3.424, 0.669, 22.728], [1.083, 0.6, 17.523], [0.618, 7.658, 22.783], [3.583, 5.928, 18.625], [5.86, 7.664, 22.786], [4.834, 7.683, 18.986], [7.611, 0.606, 19.048], [8.678, 0.664, 22.746], [6.198, 7.618, 17.529], [4.715, 2.413, 22.358], [2.32, 9.396, 17.203], [3.463, 5.91, 20.766], [7.536, 5.978, 17.341], [2.052, 4.162, 21.25], [3.469, 9.425, 20.768], [3.346, 2.5, 12.847], [6.196, 9.417, 20.976], [1.067, 4.143, 17.033], [5.001, 6.0, 17.053], [3.421, 4.165, 22.724], [9.972, 2.41, 22.368], [0.935, 5.911, 20.968], [10.095, 7.336, 18.429], [8.675, 7.664, 22.741], [7.306, 4.164, 21.267], [0.617, 4.161, 22.785], [5.125, 9.257, 16.906], [3.468, 2.412, 20.767], [8.974, 2.981, 14.354], [3.421, 7.666, 22.718], [4.914, 2.751, 16.847], [8.811, 9.515, 18.704], [7.011, 4.557, 15.258], [9.97, 5.91, 22.367], [6.897, 1.11, 15.231], [8.674, 4.163, 22.741], [8.724, 9.422, 20.785], [6.236, 4.275, 17.306], [0.622, 0.661, 22.788], [2.301, 7.647, 19.068], [7.31, 0.665, 21.27], [10.194, 9.514, 17.141], [6.194, 2.414, 20.977], [7.305, 7.665, 21.268], [10.009, 2.044, 16.85], [8.588, 1.779, 15.543], [9.089, 8.772, 15.419], [9.01, 5.087, 12.711], [2.151, 1.885, 14.357], [10.75, 7.913, 15.353], [7.838, 8.886, 16.87], [9.37, 0.234, 15.008], [3.845, 0.956, 14.884], [9.974, 4.965, 15.946], [7.535, 4.084, 19.123], [8.618, 5.185, 14.67], [2.052, 5.934, 17.057], [1.744, 3.465, 15.144], [8.356, 7.028, 14.878], [7.676, 2.63, 17.055]]}, "run_times": ["melt and quench of 2 cells with the learned potential PET-MAD, 64 runs (159 atoms): 2,509 to 5,052 s each on 4 vCPUs (AMD EPYC, Intel Xeon).", "r²SCAN relaxation, 128 runs (159 atoms): 104 to 680 s each on 16 vCPUs (AMD EPYC, Intel Xeon).", "HSE06 single point, 4 runs (159 atoms): 399 to 726 s each on 16 vCPUs (AMD EPYC)."]}